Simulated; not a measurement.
{"formula": "AgAu10Ga2", "space_group": "Fmmm", "property": "relaxed structure and formation energy", "method": {"name": "r²SCAN", "program": "dft", "known_error": "On alloys and other crystals with few anions or none in our tests, it missed measured formation enthalpies by 0.05 eV per atom and volumes by 1.5% on average. Its competing phases and elements may have used any of our builds. Put on one zero, their energies agreed within 0.13 meV per atom in nine of ten, but about one magnetic run in fifty ended in another state."}, "notes": ["A learned potential took the relaxation's first steps, and DFT finished it. No distortion of lower symmetry was looked for, except any that an order of spins or orbitals brings, so the crystal may be unstable against one.", "The values with spin–orbit coupling rest on a further run, with no atom moved. All the others leave it out.", "The hull is built from a list of measured and predicted phases of these elements, in the same method. Most of those were relaxed by a learned potential and then loosely by DFT, which in a few left the potential's cell as it was.", "In our tests the cohesive energies of 22 transition metals missed by 0.4 eV per atom on average, and a compound carries its elements' errors in proportion.", "The states at the Fermi level are averaged over about 0.1 eV.", "A label such as Au1 counts that element's sites, in the structure's order.", "The formation energy is relative to fcc Ag, fcc Au and α-Ga.", "Our list of phases has no other structure of this formula, so none was compared."], "structure": {"cell": {"a": 5.624, "b": 12.151, "c": 14.406}, "sites": [["Ag", "4a", 0, 0, 0], ["Au", "8e", 0.25, 0.25, 0], ["Au", "16m", 0, 0.1257, 0.3627], ["Au", "16m", 0, 0.1418, 0.1504], ["Ga", "8d", 0.25, 0, 0.25]], "relaxed_in": "r²SCAN", "before_relaxation": {"source": "a calculated one from the Alexandria database", "space_group": "Fmmm", "cell": {"a": 6.09, "b": 12.645, "c": 12.963}, "sites": [["Ag", "4a", 0, 0, 0], ["Au", "8e", 0.25, 0.25, 0], ["Au", "16m", 0, 0.1111, 0.3821], ["Au", "16m", 0, 0.1542, 0.1631], ["Ga", "8d", 0.25, 0, 0.25]]}}, "values": {"formation_energy_eV_per_atom": -0.012, "energy_above_hull_meV_per_atom": 79, "cohesive_energy_eV_per_atom": 3.3, "band_gap_eV": 0.0, "states_at_fermi_level_per_eV_per_atom": 0.27, "unenhanced_sommerfeld_coefficient_mJ_per_K2_per_mol_of_atoms": 0.63, "density_g_per_cm3": 14.96, "volume_Å3_per_atom": 18.93, "magnetic_order": "none", "formation_energy_with_spin_orbit_eV_per_atom": -0.012, "band_gap_with_spin_orbit_eV": 0.0, "states_at_fermi_level_with_spin_orbit_per_eV_per_atom": 0.27, "dimensions_of_bonding": 3, "is_polar": false, "nearest_neighbours_Å": {"Au–Ga": 2.64, "Ag–Au": 2.77, "Au–Au": 2.81}, "neighbours": {"Ag": "8 Au (4 at 2.77 and 4 at 3.35 Å)", "Au1": "10 Au (2 at 2.81, 4 at 2.86 and 4 at 2.90 Å) and 2 Ag at 3.35 Å", "Au2": "2 Ga at 2.64 Å and 7 Au at 2.83 to 3.06 Å", "Au3": "2 Ga at 2.65 Å, 1 Ag at 2.77 Å and 6 Au (3 at 2.83, 2 at 2.90 and 1 at 3.06 Å)", "Ga": "8 Au (4 at 2.64 and 4 at 2.65 Å) and 2 Ga at 2.81 Å"}, "shortest_distances_of_other_pairs_Å": {"Ag–Ga": 3.87}, "lowest_mixture_of_other_formulas": [{"formula": "AgAu8", "space_group": "I4/mmm", "share_of_atoms": 0.554, "formation_energy_eV_per_atom": -0.028, "structure_is_from": "Alexandria"}, {"formula": "Au3Ga2", "space_group": "Pnma", "share_of_atoms": 0.385, "formation_energy_eV_per_atom": -0.187, "structure_is_from": "Alexandria"}, {"formula": "AgAu3", "space_group": "Pm-3m", "share_of_atoms": 0.061, "formation_energy_eV_per_atom": -0.06, "structure_is_from": "the Materials Project"}], "energy_above_that_mixture_meV_per_atom": 79}, "notes_on_the_results": {"notes": ["No lower state came from starting with parallel spins."]}, "run_times": {"relaxation_and_ground_state": ["The learned potential PET-MAD, first guess at the structure, which DFT may not use (13 atoms): 16 s on 4 vCPUs (AMD EPYC).", "r²SCAN single point, 2 runs (13 atoms): 23 s (45 k-points, spin-polarised) and 25 s (160 k-points, light settings) on 4 vCPUs (Intel Xeon).", "r²SCAN single point, 3 runs (13 atoms): from 13 s (160 k-points, spin-polarised, light settings) to 28 s (384 k-points) on 16 vCPUs (Intel Xeon), summing to 58 s.", "r²SCAN relaxation, 3 runs (13 atoms): from 16 s (160 k-points, 5 steps) to 66 s (192 k-points, 12 steps) on 16 vCPUs (Intel Xeon), summing to 1.8 min.", "r²SCAN single point with band energies (13 atoms, 240 k-points, bands at 160 k-points): 27 s on 16 vCPUs (Intel Xeon).", "r²SCAN single point with density of states (13 atoms, 81 k-points, 648-point k-mesh for the density of states): 16 s on 16 vCPUs (Intel Xeon).", "r²SCAN+SOC single point with density of states (13 atoms, 81 k-points, 648-point k-mesh for the density of states): 52 s on 16 vCPUs (Intel Xeon).", "Together these used 74 vCPU-minutes."]}}